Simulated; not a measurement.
{"material": "CrP₂ on InGaP₂(110)", "family": "metallic compounds on III–V and II–VI semiconductors", "design": {"semiconductor": "InGaP2", "face": "(110)", "contact": "CrP2"}, "name": "CrP₂ on InGaP₂(110)", "semiconductor": "InGaP2", "semiconductor_face": "(110)", "contact": "CrP2", "contact_structure": "relaxed from COD 2107004", "contact_space_group": "C2/m", "spin": "none, so any magnetic order is left out", "terminating_element": null, "segregated_element": null, "method": "Periodic cells of alternating semiconductor and contact, each with two interfaces and its own orientation of the contact, which takes the strain. The learned potential PET-MAD chose each cell's endings and arrangement. Our DFT code then relaxed all but the semiconductor's middle in r²SCAN (PAW, 480 eV). A barrier joins r²SCAN's Fermi level to the bulk's HSE06 band edges through the electrostatic potential in that middle, with spin–orbit coupling in the valence edge. It and the interface energy are means of the cell's two interfaces. The interface energy is against the bulk semiconductor and the strained contact, whose strain energy is the learned potential's, at the chemical potentials given, which are in the middle of any range that is left free, and against the pure element for any added atoms. That with no reservoir has each cell at the potentials that favour it least, of those that the two crystals allow with the difference between the two mixed elements held as given. A relaxation has settled once its forces are under 0.12 eV/Å and the next step promises under 0.03 eV, or once they are under 0.35 eV/Å and two steps have gained under 0.03 eV.", "check_against_measurements": {"summary": "This method failed its comparison with measurements on such contacts. Against 47 published barriers of cleanly laid contacts on III–V crystals, nearly all pure metals and two on an antimony-covered face, it was 0.30 eV off (root mean square), and 0.19 eV too low on average. The difference between two contacts on one crystal was 0.22 eV off, which is worse than the 0.17 eV of predicting none, though the difference between two semiconductors under one metal did beat that. These compounds, the ordered alloys and interface energies are unchecked. So these values are this method's, and aren't known to be a real contact's.", "properties": {}}, "notes": ["every interface is clean and at 0 K; the search lets the outer 3 to 4 Å of each crystal mix, which for a reactive metal can take up most or all of the contact, as that may be only 11 Å thick", "the search is short and can miss the lowest arrangement, and the barriers have no image lowering or band bending", "the k-mesh is shifted to leave out the zone's centre, so states at a band's very edge aren't sampled; a negative barrier means that the Fermi level lies in the band, and its size is rough", "VASP supplied the band edges' small steps from the k-mesh to the true extrema, and the spin–orbit shift", "the two mixed elements' chemical potentials differ as the energies of formation of InP and GaP do, or as nearly as the contact allows", "InGaP₂ is an ordered crystal, which stands for the alloy with equal parts"], "electron_barrier_eV": 0.78, "hole_barrier_eV": 0.96, "hse06_band_gap_eV": 1.73, "interface_energy_J_per_m2": 1.15, "interface_energy_with_no_reservoir_J_per_m2": 1.22, "values_are": "means over the cells", "cells_without_a_result": 0, "barrier_standard_error_eV": 0.17, "barrier_standard_error_is": "from these cells' scatter", "chemical_potentials_against_the_elements_eV": {"In": -0.37, "Ga": -0.66, "P": -0.33, "Cr": -0.66}, "cells": [{"contact_face": "(10-1)", "contact_strains_percent": [3.8, -5.0], "area_angstrom2": 45.7, "formula": "Cr16Ga12In14P60", "electron_barrier_eV": 0.6, "hole_barrier_eV": 1.13, "interface_energy_J_per_m2": 0.83, "k_mesh": [6, 4, 1], "largest_force_eV_per_angstrom": 0.041, "relaxation_settled": true, "thickest_mixed_layer_angstrom": 0.0, "contact_atoms": 50, "contact_atoms_over_3.6_angstrom_from_the_semiconductors": 40, "structure_from_the_learned_potential": {"lattice_angstrom": [[0.0, 5.714, 0.0], [-8.004, 0.0, 0.0], [0.513, 1.416, 40.791]], "species": ["P", "P", "P", "P", "Cr", "Cr", "Cr", "Cr", "P", "P", "P", "P", "P", "In", "P", "In", "P", "P", "Ga", "P", "Ga", "In", "In", "P", "P", "Ga", "P", "Ga", "P", "P", "In", "P", "In", "Ga", "P", "Ga", "P", "P", "In", "P", "In", "Ga", "P", "Ga", "P", "P", "In", "P", "In", "Ga", "P", "Ga", "P", "P", "P", "In", "In", "Ga", "P", "Ga", "P", "P", "In", "P", "In", "P", "P", "P", "P", "P", "Cr", "Cr", "Cr", "Cr", "P", "P", "P", "P", "P", "P", "P", "P", "Cr", "Cr", "Cr", "Cr", "P", "P", "P", "P", "P", "P", "P", "P", "Cr", "Cr", "Cr", "Cr", "P", "P", "P", "P"], "cartesian_positions_angstrom": [[-2.664, 2.233, -16.852], [-2.638, 5.095, -16.766], [-7.192, 5.092, -16.191], [-7.2, 2.241, -16.044], [-0.993, 3.664, -15.881], [-0.985, 0.805, -15.858], [-3.817, 3.658, -15.377], [-3.833, 0.813, -15.332], [-5.567, 5.096, -14.705], [-5.467, 2.235, -14.643], [-2.197, 2.23, -14.374], [-0.991, 5.059, -13.98], [-3.168, 5.093, -13.677], [-5.989, 2.894, -12.239], [-0.059, 4.381, -12.038], [-1.948, 2.67, -11.876], [-3.899, 4.323, -11.761], [-6.011, 1.343, -10.14], [-7.971, 5.694, -10.015], [-1.974, 1.224, -9.889], [-4.018, 5.744, -9.902], [-6.007, 2.808, -8.042], [-1.985, 2.895, -7.973], [-7.964, 4.401, -8.017], [-4.029, 4.389, -7.972], [-4.002, 0.0, -6.003], [-6.003, 1.308, -6.003], [0.0, 0.0, -6.003], [-2.001, 1.308, -6.003], [-4.002, 4.406, -4.002], [-6.003, 2.857, -4.002], [0.0, 4.406, -4.002], [-2.001, 2.857, -4.002], [-4.002, 0.0, -2.001], [-6.003, 1.308, -2.001], [0.0, 0.0, -2.001], [-2.001, 1.308, -2.001], [-4.002, 4.406, 0.0], [-6.003, 2.857, 0.0], [0.0, 4.406, 0.0], [-2.001, 2.857, 0.0], [-4.002, 0.0, 2.001], [-6.003, 1.308, 2.001], [0.0, 0.0, 2.001], [-2.001, 1.308, 2.001], [-4.002, 4.406, 4.002], [-6.003, 2.857, 4.002], [0.0, 4.406, 4.002], [-2.001, 2.857, 4.002], [-4.002, 0.0, 6.003], [-6.003, 1.308, 6.003], [0.0, 0.0, 6.003], [-2.001, 1.308, 6.003], [-7.974, 4.385, 7.969], [-4.04, 4.397, 8.016], [-2.015, 2.892, 7.973], [-5.998, 2.803, 8.044], [-7.99, 5.736, 9.902], [-2.029, 1.217, 9.887], [-4.037, 5.69, 10.012], [-5.996, 1.334, 10.141], [-0.096, 4.308, 11.756], [-2.054, 2.66, 11.876], [-3.936, 4.375, 12.036], [-6.008, 2.887, 12.238], [-0.828, 5.081, 13.672], [-3.003, 5.046, 13.978], [-1.795, 2.215, 14.371], [-6.532, 2.217, 14.637], [-6.435, 5.078, 14.704], [-0.162, 0.8, 15.328], [-0.178, 3.642, 15.372], [-3.008, 0.791, 15.856], [-3.0, 3.65, 15.876], [-4.8, 2.227, 16.036], [-4.806, 5.077, 16.184], [-1.352, 5.081, 16.761], [-1.324, 2.219, 16.848], [-7.256, 3.663, 17.508], [-7.262, 0.789, 17.502], [-3.865, 3.637, 18.015], [-3.868, 0.81, 18.01], [-5.637, 2.224, 18.459], [-5.621, 5.082, 18.486], [-0.422, 2.222, 19.092], [-0.431, 5.083, 19.074], [-2.206, 0.794, 19.486], [-2.202, 3.654, 19.486], [-6.772, 0.796, 20.042], [-6.766, 3.652, 20.042], [-4.718, 2.226, 20.746], [-4.71, 5.081, 20.744], [-1.278, 2.222, 21.304], [-1.279, 5.083, 21.299], [-3.054, 0.8, 21.709], [-3.059, 3.652, 21.694], [-5.866, 0.798, 22.299], [-5.853, 3.653, 22.325], [-7.621, 5.069, 22.77], [-7.619, 2.239, 22.778], [-4.225, 5.091, 23.278], [-4.221, 2.221, 23.284]]}, "structure_relaxed_in_r2scan": {"lattice_angstrom": [[0.0, 5.714, 0.0], [-8.004, 0.0, 0.0], [0.474, 1.415, 40.793]], "species": ["P", "P", "P", "P", "Cr", "Cr", "Cr", "Cr", "P", "P", "P", "P", "P", "In", "P", "In", "P", "P", "Ga", "P", "Ga", "In", "In", "P", "P", "Ga", "P", "Ga", "P", "P", "In", "P", "In", "Ga", "P", "Ga", "P", "P", "In", "P", "In", "Ga", "P", "Ga", "P", "P", "In", "P", "In", "Ga", "P", "Ga", "P", "P", "P", "In", "In", "Ga", "P", "Ga", "P", "P", "In", "P", "In", "P", "P", "P", "P", "P", "Cr", "Cr", "Cr", "Cr", "P", "P", "P", "P", "P", "P", "P", "P", "Cr", "Cr", "Cr", "Cr", "P", "P", "P", "P", "P", "P", "P", "P", "Cr", "Cr", "Cr", "Cr", "P", "P", "P", "P"], "cartesian_positions_angstrom": [[-2.666, 2.227, -16.875], [-2.628, 5.1, -16.796], [-7.159, 5.094, -16.204], [-7.192, 2.25, -16.09], [-1.0, 3.659, -15.888], [-0.987, 0.818, -15.869], [-3.785, 3.653, -15.388], [-3.811, 0.835, -15.338], [-5.545, 5.099, -14.673], [-5.455, 2.26, -14.701], [-2.17, 2.222, -14.369], [-0.936, 5.068, -14.006], [-3.159, 5.106, -13.686], [-6.02, 2.893, -12.3], [-0.07, 4.384, -12.008], [-1.938, 2.668, -11.876], [-3.907, 4.294, -11.778], [-6.012, 1.351, -10.162], [-7.972, 5.697, -10.0], [-1.986, 1.218, -9.891], [-4.034, 5.728, -9.926], [-6.008, 2.801, -8.061], [-1.993, 2.893, -7.988], [-7.969, 4.396, -8.003], [-4.034, 4.39, -7.97], [-4.002, 0.0, -6.003], [-6.003, 1.308, -6.003], [0.0, 0.0, -6.003], [-2.001, 1.308, -6.003], [-4.002, 4.406, -4.002], [-6.003, 2.857, -4.002], [0.0, 4.406, -4.002], [-2.001, 2.857, -4.002], [-4.002, 0.0, -2.001], [-6.003, 1.308, -2.001], [0.0, 0.0, -2.001], [-2.001, 1.308, -2.001], [-4.002, 4.406, 0.0], [-6.003, 2.857, 0.0], [0.0, 4.406, 0.0], [-2.001, 2.857, 0.0], [-4.002, 0.0, 2.001], [-6.003, 1.308, 2.001], [0.0, 0.0, 2.001], [-2.001, 1.308, 2.001], [-4.002, 4.406, 4.002], [-6.003, 2.857, 4.002], [0.0, 4.406, 4.002], [-2.001, 2.857, 4.002], [-4.002, 0.0, 6.003], [-6.003, 1.308, 6.003], [0.0, 0.0, 6.003], [-2.001, 1.308, 6.003], [-7.965, 4.388, 7.968], [-4.031, 4.394, 8.001], [-2.003, 2.891, 7.989], [-5.991, 2.799, 8.061], [-7.96, 5.722, 9.925], [-2.003, 1.212, 9.889], [-4.021, 5.691, 9.999], [-5.982, 1.345, 10.159], [-0.074, 4.284, 11.774], [-2.045, 2.661, 11.874], [-3.911, 4.377, 12.007], [-5.964, 2.884, 12.297], [-0.814, 5.093, 13.685], [-3.038, 5.06, 14.003], [-1.805, 2.21, 14.366], [-6.521, 2.248, 14.697], [-6.432, 5.088, 14.669], [-0.162, 0.825, 15.333], [-0.187, 3.642, 15.386], [-2.985, 0.807, 15.868], [-2.971, 3.649, 15.882], [-4.783, 2.239, 16.086], [-4.816, 5.082, 16.2], [-1.343, 5.09, 16.793], [-1.306, 2.216, 16.871], [-7.238, 3.666, 17.517], [-7.248, 0.796, 17.511], [-3.869, 3.653, 18.008], [-3.871, 0.805, 18.009], [-5.631, 2.226, 18.459], [-5.627, 5.086, 18.496], [-0.412, 2.224, 19.104], [-0.423, 5.086, 19.09], [-2.202, 0.799, 19.497], [-2.195, 3.655, 19.49], [-6.771, 0.803, 20.054], [-6.766, 3.651, 20.054], [-4.734, 2.23, 20.735], [-4.727, 5.079, 20.735], [-1.296, 2.226, 21.298], [-1.297, 5.082, 21.293], [-3.074, 0.8, 21.699], [-3.081, 3.652, 21.686], [-5.874, 0.796, 22.294], [-5.869, 3.654, 22.331], [-7.631, 5.079, 22.778], [-7.628, 2.231, 22.785], [-4.254, 5.091, 23.273], [-4.259, 2.221, 23.279]]}}, {"contact_face": "(10-1)", "contact_strains_percent": [2.1, -3.5], "area_angstrom2": 91.5, "formula": "Cr32Ga24In28P115", "electron_barrier_eV": 0.95, "hole_barrier_eV": 0.78, "interface_energy_J_per_m2": 1.47, "rough_electron_barriers_at_the_semiconductors_upper_and_lower_faces_from_the_field_in_its_middle_eV": [1.19, 0.72], "k_mesh": [4, 2, 1], "largest_force_eV_per_angstrom": 0.096, "relaxation_settled": true, "thickest_mixed_layer_angstrom": 0.0, "contact_atoms": 96, "contact_atoms_over_3.6_angstrom_from_the_semiconductors": 68, "structure_from_the_learned_potential": {"lattice_angstrom": [[-8.004, 0.0, 0.0], [-4.002, -11.427, 0.0], [1.625, -2.306, 40.009]], "species": ["P", "P", "P", "P", "P", "P", "P", "P", "P", "P", "P", "P", "Cr", "Cr", "Cr", "Cr", "Cr", "Cr", "Cr", "Cr", "P", "P", "P", "P", "P", "P", "P", "P", "P", "In", "P", "In", "In", "P", "P", "In", "P", "P", "Ga", "P", "P", "Ga", "P", "Ga", "Ga", "In", "In", "In", "In", "P", "P", "P", "P", "Ga", "P", "Ga", "P", "Ga", "P", "Ga", "P", "P", "In", "P", "In", "P", "In", "P", "In", "Ga", "P", "Ga", "P", "Ga", "P", "Ga", "P", "P", "In", "P", "In", "P", "In", "P", "In", "Ga", "P", "Ga", "P", "Ga", "P", "Ga", "P", "P", "In", "P", "In", "P", "In", "P", "In", "Ga", "P", "Ga", "P", "Ga", "P", "Ga", "P", "P", "P", "P", "In", "P", "In", "In", "In", "Ga", "P", "Ga", "Ga", "P", "Ga", "P", "P", "In", "P", "In", "P", "In", "In", "P", "P", "P", "P", "P", "P", "P", "P", "Cr", "Cr", "Cr", "Cr", "Cr", "Cr", "Cr", "Cr", "P", "P", "P", "P", "P", "P", "P", "P", "P", "P", "P", "P", "P", "P", "P", "P", "Cr", "Cr", "Cr", "Cr", "Cr", "Cr", "Cr", "Cr", "P", "P", "P", "P", "P", "P", "P", "P", "P", "P", "P", "P", "P", "P", "P", "P", "Cr", "Cr", "Cr", "Cr", "Cr", "Cr", "Cr", "Cr", "P", "P", "P", "P"], "cartesian_positions_angstrom": [[-4.104, -2.984, -17.316], [-3.104, -5.834, -17.289], [-5.103, -0.145, -17.3], [-10.114, -8.698, -17.266], [-1.802, -3.683, -16.688], [-8.807, -6.551, -16.68], [-7.796, -9.411, -16.664], [-2.768, -0.818, -16.617], [-6.791, -2.511, -16.056], [-11.706, -11.01, -15.961], [-5.745, -5.32, -15.88], [-4.78, -8.151, -15.886], [-6.922, -7.392, -15.712], [-7.891, -4.558, -15.707], [-5.824, -10.238, -15.699], [-0.833, -1.643, -15.691], [-3.283, -2.651, -15.181], [-2.234, -5.45, -15.151], [-4.297, 0.202, -15.135], [-9.265, -8.332, -15.097], [-5.329, -1.872, -14.622], [-3.301, -7.32, -14.444], [-4.269, -4.61, -14.397], [-10.251, -10.349, -14.388], [-7.294, -9.313, -14.172], [-1.335, -3.47, -14.173], [-8.315, -6.372, -14.084], [-1.103, -0.324, -13.726], [-3.178, -0.94, -13.529], [-5.975, -2.723, -12.273], [-4.05, -7.306, -12.232], [-10.045, -8.828, -12.119], [-6.202, -8.584, -12.012], [-8.194, -6.982, -11.913], [-7.996, -1.108, -11.928], [-1.664, -2.996, -11.706], [-3.794, -1.568, -11.549], [-6.031, -4.381, -10.234], [-4.059, -5.783, -10.207], [-6.002, -10.064, -9.972], [-9.947, -10.155, -9.973], [-7.986, -5.721, -9.951], [-2.023, -4.566, -9.871], [-8.005, 0.084, -9.91], [-3.938, 0.024, -9.834], [-6.005, -2.924, -8.084], [-9.999, -8.536, -8.008], [-2.02, -2.861, -7.975], [-5.969, -8.541, -7.962], [-4.004, -6.981, -8.079], [-8.0, -1.333, -8.008], [-7.967, -7.026, -7.976], [-4.022, -1.345, -7.935], [-8.004, -5.714, -6.003], [-10.005, -10.119, -6.003], [-4.002, -5.714, -6.003], [-6.003, -10.119, -6.003], [-4.002, 0.0, -6.003], [-6.003, -4.406, -6.003], [0.0, 0.0, -6.003], [-2.001, -4.406, -6.003], [-8.004, -7.021, -4.002], [-10.005, -8.57, -4.002], [-4.002, -7.021, -4.002], [-6.003, -8.57, -4.002], [-4.002, -1.308, -4.002], [-6.003, -2.857, -4.002], [-8.004, -1.308, -4.002], [-2.001, -2.857, -4.002], [-8.004, -5.714, -2.001], [-10.005, -10.119, -2.001], [-4.002, -5.714, -2.001], [-6.003, -10.119, -2.001], [-4.002, 0.0, -2.001], [-6.003, -4.406, -2.001], [0.0, 0.0, -2.001], [-2.001, -4.406, -2.001], [-8.004, -7.021, 0.0], [-10.005, -8.57, 0.0], [-4.002, -7.021, 0.0], [-6.003, -8.57, 0.0], [-4.002, -1.308, 0.0], [-6.003, -2.857, 0.0], [-8.004, -1.308, 0.0], [-2.001, -2.857, 0.0], [-8.004, -5.714, 2.001], [-10.005, -10.119, 2.001], [-4.002, -5.714, 2.001], [-6.003, -10.119, 2.001], [-4.002, 0.0, 2.001], [-6.003, -4.406, 2.001], [0.0, 0.0, 2.001], [-2.001, -4.406, 2.001], [-8.004, -7.021, 4.002], [-10.005, -8.57, 4.002], [-4.002, -7.021, 4.002], [-6.003, -8.57, 4.002], [-4.002, -1.308, 4.002], [-6.003, -2.857, 4.002], [-8.004, -1.308, 4.002], [-2.001, -2.857, 4.002], [-8.004, -5.714, 6.003], [-10.005, -10.119, 6.003], [-4.002, -5.714, 6.003], [-6.003, -10.119, 6.003], [-4.002, 0.0, 6.003], [-6.003, -4.406, 6.003], [0.0, 0.0, 6.003], [-2.001, -4.406, 6.003], [-7.995, -1.38, 7.86], [-4.023, -1.346, 7.989], [-8.011, -7.044, 8.004], [-5.965, -8.555, 8.003], [-4.003, -6.906, 8.11], [-2.005, -2.892, 8.03], [-10.051, -8.57, 8.047], [-6.017, -2.921, 8.041], [-7.976, -0.282, 9.923], [-5.929, -10.344, 9.882], [-8.012, -5.607, 9.913], [-4.029, -0.102, 10.013], [-10.084, -10.252, 10.029], [-4.041, -5.327, 10.058], [-1.902, -4.182, 10.195], [-6.143, -4.167, 10.226], [-8.149, -2.492, 11.529], [-8.034, -7.344, 11.64], [-5.864, -8.646, 11.695], [-4.038, -6.818, 11.854], [-10.195, -8.64, 11.992], [-4.232, -1.288, 12.519], [-8.398, -4.423, 13.689], [-1.498, -1.655, 13.726], [-6.494, -10.21, 13.744], [-7.498, -7.225, 13.767], [-4.528, -6.271, 13.974], [-5.446, -3.282, 14.019], [-6.476, -0.473, 14.03], [-3.455, -9.14, 14.177], [-6.482, -5.32, 14.716], [-7.5, -2.476, 14.739], [-5.523, -8.237, 14.754], [-4.528, -11.094, 14.76], [-2.892, -0.585, 15.3], [-1.854, -3.444, 15.304], [-7.853, -9.127, 15.333], [-8.86, -6.27, 15.344], [-2.989, -5.512, 15.426], [-5.025, 0.216, 15.545], [-4.008, -2.672, 15.564], [-9.988, -8.358, 15.594], [-7.933, -4.27, 16.251], [-0.938, -1.435, 16.264], [-5.953, -10.002, 16.28], [-6.937, -7.118, 16.296], [-5.63, -4.967, 16.868], [-4.639, -7.84, 16.891], [-6.64, -2.121, 16.903], [-11.661, -10.71, 16.914], [-9.67, -6.622, 17.434], [-2.658, -3.792, 17.415], [-8.664, -9.498, 17.438], [-3.672, -0.925, 17.424], [-10.72, -8.671, 17.894], [-3.722, -5.82, 17.86], [-5.72, -0.097, 17.893], [-4.714, -2.963, 17.881], [-6.148, -6.815, 18.494], [-7.144, -3.951, 18.491], [-5.149, -9.676, 18.501], [-8.151, -1.102, 18.502], [-7.217, -8.861, 18.934], [-8.218, -5.993, 18.921], [-2.222, -0.296, 18.927], [-1.219, -3.148, 18.922], [-4.203, -7.639, 19.47], [-5.206, -4.791, 19.459], [-11.206, -10.494, 19.483], [-6.202, -1.926, 19.471], [-9.919, -8.346, 20.144], [-2.918, -5.497, 20.129], [-4.917, 0.232, 20.15], [-3.91, -2.633, 20.134], [-6.909, -7.135, 20.682], [-7.904, -4.267, 20.687], [-5.902, -9.992, 20.695], [-0.896, -1.416, 20.703], [-7.978, -9.176, 21.124], [-8.976, -6.315, 21.106], [-2.974, -0.604, 21.123], [-1.97, -3.459, 21.12], [-3.406, -7.322, 21.722], [-4.411, -4.472, 21.703], [-10.409, -10.163, 21.748], [-5.397, -1.592, 21.719], [-4.461, -9.352, 22.201], [-5.456, -6.531, 22.18], [-7.453, -0.77, 22.202], [-6.458, -3.619, 22.18]]}, "structure_relaxed_in_r2scan": {"lattice_angstrom": [[-8.004, 0.0, 0.0], [-4.002, -11.427, 0.0], [1.652, -2.333, 40.007]], "species": ["P", "P", "P", "P", "P", "P", "P", "P", "P", "P", "P", "P", "Cr", "Cr", "Cr", "Cr", "Cr", "Cr", "Cr", "Cr", "P", "P", "P", "P", "P", "P", "P", "P", "P", "In", "P", "In", "In", "P", "P", "In", "P", "P", "Ga", "P", "P", "Ga", "P", "Ga", "Ga", "In", "In", "In", "In", "P", "P", "P", "P", "Ga", "P", "Ga", "P", "Ga", "P", "Ga", "P", "P", "In", "P", "In", "P", "In", "P", "In", "Ga", "P", "Ga", "P", "Ga", "P", "Ga", "P", "P", "In", "P", "In", "P", "In", "P", "In", "Ga", "P", "Ga", "P", "Ga", "P", "Ga", "P", "P", "In", "P", "In", "P", "In", "P", "In", "Ga", "P", "Ga", "P", "Ga", "P", "Ga", "P", "P", "P", "P", "In", "P", "In", "In", "In", "Ga", "P", "Ga", "Ga", "P", "Ga", "P", "P", "In", "P", "In", "P", "In", "In", "P", "P", "P", "P", "P", "P", "P", "P", "Cr", "Cr", "Cr", "Cr", "Cr", "Cr", "Cr", "Cr", "P", "P", "P", "P", "P", "P", "P", "P", "P", "P", "P", "P", "P", "P", "P", "P", "Cr", "Cr", "Cr", "Cr", "Cr", "Cr", "Cr", "Cr", "P", "P", "P", "P", "P", "P", "P", "P", "P", "P", "P", "P", "P", "P", "P", "P", "Cr", "Cr", "Cr", "Cr", "Cr", "Cr", "Cr", "Cr", "P", "P", "P", "P"], "cartesian_positions_angstrom": [[-4.15, -3.016, -17.332], [-3.15, -5.848, -17.281], [-5.138, -0.155, -17.316], [-10.152, -8.714, -17.261], [-1.818, -3.708, -16.711], [-8.801, -6.526, -16.669], [-7.807, -9.39, -16.649], [-2.759, -0.785, -16.629], [-6.816, -2.51, -16.069], [-11.716, -11.026, -16.026], [-5.734, -5.301, -15.875], [-4.781, -8.131, -15.89], [-6.945, -7.398, -15.689], [-7.911, -4.549, -15.714], [-5.83, -10.208, -15.672], [-0.875, -1.642, -15.686], [-3.28, -2.65, -15.218], [-2.26, -5.432, -15.152], [-4.305, 0.194, -15.144], [-9.292, -8.354, -15.047], [-5.333, -1.856, -14.66], [-3.311, -7.282, -14.406], [-4.27, -4.54, -14.346], [-10.289, -10.41, -14.449], [-7.374, -9.382, -14.115], [-1.382, -3.465, -14.153], [-8.383, -6.36, -14.039], [-1.068, -0.307, -13.731], [-3.179, -0.952, -13.538], [-5.956, -2.89, -12.373], [-4.046, -7.324, -12.199], [-9.965, -8.799, -12.21], [-6.206, -8.604, -11.997], [-8.159, -6.958, -11.866], [-7.948, -1.141, -11.936], [-1.653, -2.966, -11.674], [-3.822, -1.611, -11.578], [-6.02, -4.367, -10.195], [-4.064, -5.786, -10.19], [-6.009, -10.098, -9.974], [-9.94, -10.136, -10.04], [-7.965, -5.698, -9.91], [-2.019, -4.563, -9.867], [-7.992, 0.073, -9.94], [-3.959, -0.005, -9.874], [-6.002, -2.906, -8.072], [-9.995, -8.558, -8.041], [-2.02, -2.851, -7.979], [-5.971, -8.557, -7.978], [-3.999, -7.0, -8.077], [-7.998, -1.321, -8.008], [-7.971, -7.038, -7.964], [-4.022, -1.334, -7.936], [-8.004, -5.714, -6.003], [-10.005, -10.119, -6.003], [-4.002, -5.714, -6.003], [-6.003, -10.119, -6.003], [-4.002, 0.0, -6.003], [-6.003, -4.406, -6.003], [0.0, 0.0, -6.003], [-2.001, -4.406, -6.003], [-8.004, -7.021, -4.002], [-10.005, -8.57, -4.002], [-4.002, -7.021, -4.002], [-6.003, -8.57, -4.002], [-4.002, -1.308, -4.002], [-6.003, -2.857, -4.002], [-8.004, -1.308, -4.002], [-2.001, -2.857, -4.002], [-8.004, -5.714, -2.001], [-10.005, -10.119, -2.001], [-4.002, -5.714, -2.001], [-6.003, -10.119, -2.001], [-4.002, 0.0, -2.001], [-6.003, -4.406, -2.001], [0.0, 0.0, -2.001], [-2.001, -4.406, -2.001], [-8.004, -7.021, 0.0], [-10.005, -8.57, 0.0], [-4.002, -7.021, 0.0], [-6.003, -8.57, 0.0], [-4.002, -1.308, 0.0], [-6.003, -2.857, 0.0], [-8.004, -1.308, 0.0], [-2.001, -2.857, 0.0], [-8.004, -5.714, 2.001], [-10.005, -10.119, 2.001], [-4.002, -5.714, 2.001], [-6.003, -10.119, 2.001], [-4.002, 0.0, 2.001], [-6.003, -4.406, 2.001], [0.0, 0.0, 2.001], [-2.001, -4.406, 2.001], [-8.004, -7.021, 4.002], [-10.005, -8.57, 4.002], [-4.002, -7.021, 4.002], [-6.003, -8.57, 4.002], [-4.002, -1.308, 4.002], [-6.003, -2.857, 4.002], [-8.004, -1.308, 4.002], [-2.001, -2.857, 4.002], [-8.004, -5.714, 6.003], [-10.005, -10.119, 6.003], [-4.002, -5.714, 6.003], [-6.003, -10.119, 6.003], [-4.002, 0.0, 6.003], [-6.003, -4.406, 6.003], [0.0, 0.0, 6.003], [-2.001, -4.406, 6.003], [-7.979, -1.355, 7.867], [-3.996, -1.327, 7.998], [-7.995, -7.04, 7.995], [-5.941, -8.551, 8.024], [-3.986, -6.882, 8.118], [-1.978, -2.867, 8.022], [-10.038, -8.561, 8.048], [-6.0, -2.891, 8.034], [-7.937, -0.248, 9.939], [-5.883, -10.298, 9.928], [-8.0, -5.601, 9.899], [-3.976, -0.085, 10.042], [-10.037, -10.233, 10.02], [-3.983, -5.273, 10.051], [-1.847, -4.129, 10.205], [-6.126, -4.157, 10.221], [-7.973, -2.459, 11.531], [-7.983, -7.35, 11.607], [-5.758, -8.604, 11.756], [-3.964, -6.769, 11.848], [-10.152, -8.635, 11.975], [-4.164, -1.169, 12.554], [-8.384, -4.437, 13.681], [-1.534, -1.729, 13.764], [-6.532, -10.274, 13.741], [-7.465, -7.221, 13.744], [-4.545, -6.304, 13.949], [-5.43, -3.302, 13.966], [-6.495, -0.498, 13.986], [-3.474, -9.186, 14.131], [-6.491, -5.321, 14.693], [-7.494, -2.497, 14.693], [-5.546, -8.27, 14.719], [-4.551, -11.132, 14.753], [-2.945, -0.648, 15.309], [-1.895, -3.505, 15.283], [-7.891, -9.171, 15.331], [-8.89, -6.31, 15.332], [-3.046, -5.564, 15.468], [-5.08, 0.2, 15.563], [-4.062, -2.714, 15.584], [-10.043, -8.393, 15.608], [-7.973, -4.311, 16.243], [-0.979, -1.497, 16.256], [-6.006, -10.05, 16.284], [-6.98, -7.156, 16.282], [-5.643, -4.986, 16.864], [-4.636, -7.857, 16.878], [-6.637, -2.135, 16.881], [-11.675, -10.717, 16.906], [-9.658, -6.673, 17.417], [-2.661, -3.816, 17.4], [-8.668, -9.525, 17.42], [-3.672, -0.958, 17.42], [-10.737, -8.693, 17.887], [-3.725, -5.837, 17.832], [-5.737, -0.114, 17.889], [-4.722, -2.983, 17.876], [-6.156, -6.852, 18.478], [-7.161, -3.992, 18.475], [-5.166, -9.72, 18.503], [-8.165, -1.148, 18.49], [-7.241, -8.888, 18.942], [-8.237, -6.024, 18.922], [-2.241, -0.318, 18.942], [-1.24, -3.174, 18.927], [-4.232, -7.688, 19.474], [-5.221, -4.833, 19.442], [-11.22, -10.524, 19.483], [-6.231, -1.975, 19.47], [-9.934, -8.367, 20.15], [-2.927, -5.538, 20.114], [-4.925, 0.204, 20.156], [-3.92, -2.657, 20.128], [-6.908, -7.163, 20.667], [-7.905, -4.306, 20.667], [-5.896, -10.019, 20.701], [-0.896, -1.442, 20.687], [-7.986, -9.198, 21.139], [-8.987, -6.338, 21.094], [-2.98, -0.627, 21.136], [-1.975, -3.477, 21.123], [-3.421, -7.363, 21.731], [-4.411, -4.504, 21.685], [-10.418, -10.196, 21.765], [-5.415, -1.637, 21.699], [-4.484, -9.377, 22.24], [-5.482, -6.554, 22.194], [-7.48, -0.785, 22.217], [-6.472, -3.654, 22.182]]}}], "notes_on_the_results": {"notes": ["the search could add or remove atoms at the chemical potentials given, as if from a reservoir, and the interface energy includes what that gained; had the two crystals been their only source, with pure elements left over or the alloy's proportions shifted, the same cells would give 1.22 J/m², or less if those elements reacted in turn"]}, "run_times": ["structure search with the learned potential PET-MAD, 6 runs (102 to 218 atoms): 456 to 1,265 s each on 16 vCPUs (AMD EPYC, Intel Xeon).", "r²SCAN relaxation in our DFT code, 2 runs (102 to 199 atoms): 99 to 334 s each on 16 vCPUs (AMD EPYC).", "r²SCAN single point in our DFT code (102 atoms): 314 s on 16 vCPUs (AMD EPYC).", "r²SCAN single point in our DFT code (199 atoms): 152 s on 16 vCPUs (AMD EPYC)."]}